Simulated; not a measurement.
{"formula": "TiMn6Al5", "space_group": "Immm", "property": "plasma frequency and Fermi velocity", "method": {"name": "r²SCAN", "program": "The DFT code and BoltzTraP2 26.3.1", "known_error": "In our tests on 28 metals, its plasma frequencies missed the measured ones by 13% in the median and were mostly too high, most of all in the magnets Fe and FeSn, at 1.7 and 2.6 times the measured."}, "notes": ["BoltzTraP2 interpolated the bands from 1331 irreducible k-points. The sums over the Fermi surface are at 300 K, without spin–orbit coupling. The plasma frequency is Drude's, unscreened. All electrons are taken to have one mean free path λ, which isn't calculated. Correlations that make electrons heavier are left out.", "These are the figures of the magnetic order that is given, and can change much with that order.", "The remaining notes are on the crystal's structure and ground state.", "r²SCAN can give a metal moments that are too large, or that the real one lacks, and can choose the wrong order.", "r²SCAN's large moments on Mn made several metals' volumes over 5% too large in our tests."], "values": {"plasma_frequency_eV": 3.89, "rms_fermi_velocity_1e5_m_per_s": 4.2, "resistivity_times_mean_free_path_1e-16_ohm_m2": 17.7, "lowest_plasma_frequency_eV": 3.33, "highest_plasma_frequency_eV": 4.2, "resistivity_times_mean_free_path_along_best_axis_1e-16_ohm_m2": 15.3, "resistivity_times_mean_free_path_along_worst_axis_1e-16_ohm_m2": 23.3, "spin_polarisation_of_current_percent": 78}, "structure": {"cell": {"a": 4.315, "b": 6.124, "c": 12.936}, "sites": [["Ti", "2a", 0, 0, 0], ["Mn", "4h", 0, 0.2464, 0.5], ["Mn", "8l", 0, 0.2511, 0.1676], ["Al", "2d", 0.5, 0, 0.5], ["Al", "4i", 0, 0, 0.3328], ["Al", "4j", 0.5, 0, 0.1623]], "relaxed_in": "r²SCAN", "starting_structure": "a calculated one from the Alexandria database"}, "ground_state": {"method": "r²SCAN", "program": "dft", "energy_above_hull_meV_per_atom": 17, "magnetic_order": "ferrimagnetic"}, "notes_on_the_results": {"notes": ["The plasma frequency is 4.20 eV along b, 4.09 along a and 3.33 along c, with a root mean square of 3.89.", "The resistivity times λ is 15.3 × 10⁻¹⁶ Ω m² along b, 16.2 along a and 23.3 along c, with a harmonic mean of 17.7.", "The mean plasma frequency is 3.67 eV for the majority spin and 1.30 eV for the minority spin, which add in squares. In these sums the two spins have 0.16 and 0.31 states per eV and atom, with root-mean-square velocities of 6.86 and 1.71 × 10⁵ m/s. With one relaxation time, the current's spin polarisation is 78%, in favour of the majority spin."]}, "run_times": {"this_property": ["r²SCAN single point with band energies, 9 runs (12 atoms, 540 k-points, spin-polarised): from 21 s (bands at 443 k-points) to 39 s (bands at 444 k-points) on 16 vCPUs (AMD EPYC), summing to 4.8 min.", "BoltzTraP2, band interpolation and Boltzmann transport, 4 runs (12 atoms, 14 bands): from 13 s (93 irreducible k-points) to 23 s (1,331 irreducible k-points) on 4 vCPUs (AMD EPYC), summing to 63 s.", "Together these used 80 vCPU-minutes."]}}